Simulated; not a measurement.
{"step": "Si• + H₂O → Si–OH + H", "site": "a dangling bond on Si, backed by three N", "place": "1.0 Å into the amorphous Si₃N₄ from interface 2, the N face, (000-1), of GaN under Si₃N₄", "stack": "Si₃N₄ on the polar faces of GaN", "series": ["a molecule that passivates one dangling bond and frees an H atom (at H168, a dangling bond on Si, backed by three N) in a stack of Si₃N₄ on the polar faces of GaN, by the molecule", "the step X• + H₂O → X–OH + H (X is the site's own atom), at the dangling bonds in a stack of Si₃N₄ on the polar faces of GaN", "X• + H₂O → X–OH + H (X is the site's own atom), at the dangling bond that H168 leaves in a stack of Si₃N₄ on the polar faces of Al₀.₂₅Ga₀.₇₅N, and in stacks of the same bonding, by the channel's share of Al"], "model": "The clean cell has 292 atoms and is 11.5 × 11.5 Å in the plane. It repeats 12 Å of GaN and 11 Å of amorphous Si₃N₄, with no vacuum. In the plane the GaN has r²SCAN's lattice constant (a = 3.184 Å). The film is one small network of about 3.0 g/cm³, which stands in for the glass. 10% of its atoms are H, which its band edges and permittivity leave out. Interface 1 has 13 Ga–N bonds to the film. Interface 2 has seven N–Si bonds to the film, with three threefold N atoms left unbonded to it. Both faces' bonding was chosen by counting electrons, to fill every bond and to offset the crystal's polarisation. In r²SCAN the highest filled level, which lies mostly on N in the film, is 0.4 eV over the channel's valence edge. The cell has one twofold N atom, five fourfold N atoms and one fivefold Si atom. The cell is one of 48 networks that were annealed by switching bonds under a model of springs, with 21 H atoms on chosen sorts of site. The learned potential PET-MAD relaxed the lowest, and r²SCAN chose among eight for a low energy, a clean gap, a small field in the channel and a usual density. The cell was aged until 47 anneals and pushes with PET-MAD proposed nothing that r²SCAN put 0.01 eV lower. r²SCAN then relaxed its atoms and its period. A real interface has many local structures, and this is only one.", "method": "Plane-wave PAW DFT in our DFT code, with waves that fade out about a cutoff of 510 eV and end at 561, the one k-point (¼, ¼, ¼) and 0.01 eV of Gaussian smearing. A model of springs sketched routes for this step, with its possible partners and the sides from which they meet. A learned potential followed those, and proposed 3 routes. The meta-GGA r²SCAN took a single point at each one's top, and relaxed the ends of the lowest 2, with all atoms free in a fixed lattice. It ran a climbing-image nudged elastic band of five inner images on 2 of them, and the one with about the lowest top is given, with a preference for the named bonds and for low ends. The screened hybrid HSE06 then relaxed that route's ends and band again. The values in the double range-separated hybrid HISS and the long-range corrected hybrid LC-ωPBE are single points on HSE06's structures. The values in r²SCAN+rVV10 and the GGA RPBE are single points on r²SCAN's structures. The periodic images of each stage's fitted dipole are removed by this study's own model of layered dielectrics. Every functional's start, top and end were solved with a search for lower electronic states. This is one step at one site of one model, and another mechanism can be lower. The energies have no vibrations, tunnelling or temperature.", "known_errors": "Against 10 measured activation energies of H₂'s reaction with dangling bonds and of the H's loss, with zero-point terms, HSE06 was 0.35 eV off on average (16% of their size). That missed our marks, but beat predicting no change between like cases. The others' mean misses were: HISS 0.36 eV (17%), r²SCAN 0.39 eV (18%). At the Si and Ge of a channel, its barriers counted from H₂ in the gas were on average 0.33 eV too low (21%), and its energies to free an H atom 0.48 eV too high (18%). Some of the measured barriers count from H₂ dissolved in the oxide, which could move that first error by 0.1 eV (6%) either way. Those are all in Si, SiGe, SiC or SiO₂, and no other material's, passivant's or step's energy was checked. In 162 cases drawn at random, a wider search from another seed found a top over 0.1 eV lower in r²SCAN for 11, by up to 1.05 eV (65% of its barrier). In 124 cases, VASP's r²SCAN barrier on the same structures differed by 0.01 eV on average (0.9%). A site alone was relaxed once from the clean stack's structure, with no search for lower forms. ", "notes": ["In HSE06 and r²SCAN the H that is given off ends bonded to N271, and not as a free atom.", "In HSE06, HISS, LC-ωPBE, r²SCAN, r²SCAN+rVV10 and RPBE the end has an electron in the stack's own bands, or on atoms further from the site. Its energy then may depend on this thin cell, so no barrier or reaction energy uses it.", "In RPBE the top's final energy lies 0.04 eV under an end's, which stands for it."], "conventions": "The reaction energy is the end's less the start's. Each is this route's own local minimum, with the reactants or the products side by side, and their lowest form can lie well under it. Atoms keep their numbers in the clean stack, but for added ones and the site's own H, which follow those, and z runs across the layers. Each near atom is given in one periodic image, so a bond may cross the cell's edge. An IAO charge is an atom's charge in our DFT code's intrinsic atomic orbitals.", "bonds_in_HSE06": {"broken": ["Si222–N271", "O293–H295"], "formed": ["Si167–O293", "N271–H295"]}, "barrier_eV": {"HSE06": 0.31, "HISS": 0.55, "LC-ωPBE": 0.63, "r²SCAN": 0.17, "r²SCAN+rVV10": 0.16, "RPBE": 0.0}, "eV over the neutral dangling bond alone and H₂O in the gas": {"start": {"HSE06": 0.71, "HISS": 0.61, "LC-ωPBE": 0.63, "r²SCAN": 0.51, "r²SCAN+rVV10": 0.26, "RPBE": 1.36}, "top": {"HSE06": 1.02, "HISS": 1.15, "LC-ωPBE": 1.27, "r²SCAN": 0.68, "r²SCAN+rVV10": 0.42, "RPBE": 1.36}}, "agreement_of_the_functionals": {"spread_of_the_barrier": "0.63 eV, where HSE06's barrier is 0.31 eV"}, "paths": {"HSE06": {"distance_along_it_angstrom": [0.0, 0.81, 1.38, 1.9, 2.41, 3.07, 3.62], "uncorrected_energy_eV": [0.0, 0.32, -0.29, -0.83, -1.3, -1.4, -1.51], "lengths_angstrom": {"Si167–O293": [2.52, 2.16, 1.88, 1.72, 1.67, 1.66, 1.65], "Si222–N271": [1.94, 1.96, 2.01, 2.21, 2.35, 2.48, 2.55], "N271–H295": [1.9, 1.78, 1.65, 1.16, 1.03, 1.03, 1.02], "O293–H295": [0.97, 0.99, 1.05, 1.41, 1.81, 1.93, 2.01]}}, "r²SCAN": {"distance_along_it_angstrom": [0.0, 0.71, 1.3, 1.8, 2.38, 2.91, 3.54], "uncorrected_energy_eV": [0.0, 0.17, -0.4, -0.94, -1.47, -1.52, -1.65], "lengths_angstrom": {"Si167–O293": [2.51, 2.21, 1.91, 1.73, 1.67, 1.67, 1.66], "Si222–N271": [1.94, 1.95, 2.01, 2.19, 2.35, 2.42, 2.5], "N271–H295": [1.91, 1.79, 1.64, 1.19, 1.03, 1.03, 1.03], "O293–H295": [0.98, 0.99, 1.06, 1.4, 1.82, 1.92, 2.0]}}}, "hydrogen's_vibrations_in_r²SCAN": {"moving_atoms_with_all_others_held": ["H295"], "harmonic_modes_per_cm": {"start": [683, 1183, 3347], "top": [780, 1263, 3029], "end": [848, 1110, 3250]}, "note": "The top's unstable mode needs atoms that are held here, so it isn't among these, and the top's zero-point term keeps a mode too many.", "zero_point_energy_to_add_eV": {"barrier": {"H": -0.009, "D": -0.006}, "reverse_barrier": {"H": -0.008, "D": -0.006}, "reaction_energy": {"H": 0.0, "D": 0.0}}}, "rates": {"about": "Estimates as (kT/h) exp(−barrier/kT), with any zero-point term above, and with no entropy or tunnelling. They are for atoms that already lie as at that end, so the supply of a reactant isn't in them. A barrier under 0.15 eV has none, nor has a path with no top between its ends, or an end that is held or that lies over a dip. The isotope ratio is from the harmonic partition functions of the modes above. An error of 0.1 eV is a factor of 18 at 125 °C, and of 6 at 400 °C.", "forward at 125 °C": {"log10_per_second": {"HSE06": 9.1, "HISS": 6.1, "LC-ωPBE": 5.1, "r²SCAN": 10.9, "r²SCAN+rVV10": 11.0}, "spread_in_decades": 5.9, "rate_over_that_with_D_for_every_moving_H": 1.1}, "forward at 400 °C": {"log10_per_second": {"HSE06": 10.9, "HISS": 9.1, "LC-ωPBE": 8.5, "r²SCAN": 11.9, "r²SCAN+rVV10": 12.0}, "spread_in_decades": 3.5, "rate_over_that_with_D_for_every_moving_H": 1.1}}, "electrons_in_HSE06": {"gap of GaN, eV": 3.21, "start": {"iao_charges": {"O293": -0.74, "H294": 0.33, "H295": 0.37, "Si167": 1.11}, "hirshfeld_spins": {"Si167": 0.51, "N259": 0.08}, "localised orbitals over the valence edge of GaN": [{"eV": 2.44, "spin": "up", "filling": 1.0, "largest_shares": {"Si167": 0.44, "N259": 0.09, "O293": 0.07, "N8": 0.07}}]}, "top": {"iao_charges": {"O293": -0.69, "H294": 0.34, "H295": 0.37, "Si167": 1.3}, "hirshfeld_spins": {"Si167": 0.25, "O293": 0.07, "N259": 0.05}, "localised orbitals over the valence edge of GaN": [{"eV": 3.89, "spin": "up", "filling": 1.0, "largest_shares": {"Si167": 0.22, "O293": 0.06, "N259": 0.06}}]}, "end": {"iao_charges": {"O293": -0.83, "H294": 0.37, "H295": 0.31, "Si167": 1.55}, "hirshfeld_spins": {"Ga25": 0.02, "Si221": 0.02, "Ga150": 0.01, "Ga28": 0.01}}}, "ends_in_HSE06": {"start": [{"atom": "O293", "bonds_angstrom": {"H295": 0.974, "H294": 0.995}, "bond_angles_degrees": [103.6]}, {"atom": "H294", "bonds_angstrom": {"O293": 0.995}}, {"atom": "H295", "bonds_angstrom": {"O293": 0.974}}, {"atom": "Si167", "bonds_angstrom": {"N259": 1.77, "N8": 1.771, "N248": 1.846}, "bond_angles_degrees": [109.6, 110.0, 111.5]}], "end": [{"atom": "O293", "bonds_angstrom": {"H294": 0.973, "Si167": 1.653}, "bond_angles_degrees": [106.8]}, {"atom": "H294", "bonds_angstrom": {"O293": 0.973}}, {"atom": "H295", "bonds_angstrom": {"N271": 1.024}}, {"atom": "Si167", "bonds_angstrom": {"O293": 1.653, "N8": 1.726, "N259": 1.739, "N248": 1.803}, "bond_angles_degrees": [100.4, 102.2, 109.9, 110.0, 115.3, 118.7]}]}, "near_atoms_in_HSE06_angstrom": {"start": {"H295": [0.18, 0.14, 0.11], "O293": [0.7, 0.07, 0.93], "H294": [1.37, 0.8, 0.84], "N271": [-0.52, 0.78, -1.54], "H163": [-0.38, 0.7, 2.14], "Si227": [-1.16, -0.88, -2.0], "Si212": [1.08, 1.01, -2.13], "N252": [2.09, -0.24, -1.58], "Si167": [0.3, -2.4, 1.13], "N273": [-0.01, -2.23, -1.62], "Si222": [-0.64, 2.64, -1.02], "N263": [0.11, 3.05, 0.57], "N173": [2.79, 1.67, 0.47], "N237": [1.2, 2.63, -1.51], "N11": [-0.5, 0.73, 3.16], "Si230": [3.28, 0.26, -0.36], "H174": [2.56, 0.05, 2.1], "N248": [1.92, -2.83, 0.37], "Si204": [1.84, 3.03, 0.07], "N256": [-2.28, 2.74, -0.15], "N259": [-0.93, -3.57, 0.61], "N8": [0.39, -2.37, 2.9], "Si189": [1.68, -3.09, -1.35], "H161": [1.51, 2.91, 2.15], "Si195": [-0.53, -3.79, -1.04], "N13": [2.59, -0.01, 3.11], "Ga26": [2.11, -1.81, 3.61], "Ga20": [-0.04, -4.19, 3.54]}, "top, those over 0.1 Å from the start": {"H295": [0.0, 0.0, 0.0], "O293": [0.45, -0.27, 0.84], "H294": [1.23, 0.36, 0.85], "N173": [2.65, 1.51, 0.52], "H174": [2.6, 0.18, 2.09], "Si204": [1.81, 2.94, 0.1]}, "end, those over 0.1 Å from the start": {"H295": [-0.47, 0.44, -0.54], "O293": [0.3, -0.87, 0.77], "H294": [0.83, -0.75, -0.04], "N271": [-0.57, 0.51, -1.56], "H163": [-0.4, 0.7, 2.04], "Si227": [-1.2, -1.09, -2.12], "Si167": [0.43, -2.46, 1.19], "N273": [0.02, -2.32, -1.69], "Si222": [-0.59, 3.0, -1.0], "N263": [0.14, 3.2, 0.59], "N237": [1.11, 2.59, -1.5], "N11": [-0.46, 0.73, 3.06], "N256": [-2.2, 2.83, -0.21], "N259": [-0.86, -3.49, 0.64]}}, "other_routes_in_r²SCAN": ["Its top lies 0.46 eV under the given one's, and in it N252–H294 also breaks, O293–H294 also forms and Si167–O293 doesn't change as named."], "run_times": ["r²SCAN relaxation in our DFT code (292 atoms): 60 s on 16 vCPUs (AMD EPYC).", "r²SCAN single point with a search for lower states in our DFT code, 5 runs (291 to 294 atoms): 124 to 1,022 s each on 16 vCPUs (AMD EPYC, AMD EPYC 9755, Intel Xeon).", "sketches of the reaction's routes from a model of springs: 5 s on 2 vCPUs (AMD EPYC).", "searches for saddles and their ends with a learned potential, and not DFT (294 atoms): 325 s on one shared H100.", "r²SCAN single point in our DFT code, 3 runs (294 atoms): 139 to 339 s each on 16 vCPUs (AMD EPYC, Intel Xeon).", "r²SCAN relaxation of a reaction's end in our DFT code, 5 runs (291 to 294 atoms): 322 to 779 s each on 16 vCPUs (AMD EPYC 9755, Intel Xeon, Intel Xeon 6975P-C).", "r²SCAN elastic band in our DFT code, 2 runs (294 atoms): 4,397 to 4,615 s each on 32 vCPUs (AMD EPYC 9755).", "HSE06 relaxation in our DFT code (292 atoms): 520 s on 16 vCPUs (AMD EPYC).", "HSE06 single point with a search for lower states in our DFT code (292 atoms): 599 s on 32 vCPUs (AMD EPYC).", "HSE06 relaxation of a reaction's end in our DFT code, 2 runs (294 atoms): 967 to 1,310 s each on 32 vCPUs (AMD EPYC 9755).", "HSE06 elastic band in our DFT code (294 atoms): 442 s on one H100.", "HSE06 single point with a search for lower states in our DFT code, 3 runs (294 atoms): 45 to 54 s each on one H100.", "HSE06 relaxation of a reaction's end in our DFT code (291 atoms): 24 s on one H200.", "HSE06 single point with a search for lower states in our DFT code (291 atoms): 38 s on one H200.", "HISS single point with a search for lower states in our DFT code, 3 runs (294 atoms): 56 to 72 s each on one H100.", "HISS single point with a search for lower states in our DFT code (292 atoms): 620 s on 32 vCPUs (AMD EPYC).", "HISS single point with a search for lower states in our DFT code (291 atoms): 50 s on one H200.", "RPBE single point with a search for lower states in our DFT code, 5 runs (291 to 294 atoms): 113 to 793 s each on 16 vCPUs (AMD EPYC, AMD EPYC 9755, Intel Xeon).", "r²SCAN+rVV10 single point with a search for lower states in our DFT code, 5 runs (291 to 294 atoms): 159 to 561 s each on 16 vCPUs (AMD EPYC, Intel Xeon).", "LC-ωPBE single point with a search for lower states in our DFT code, 3 runs (294 atoms): 85 to 184 s each on one H100.", "LC-ωPBE single point with a search for lower states in our DFT code, 2 runs (291 to 292 atoms): 73 to 79 s each on one H200.", "r²SCAN displacements of hydrogen in our DFT code, 3 runs (294 atoms): 663 to 818 s each on 16 vCPUs (Intel Xeon)."]}